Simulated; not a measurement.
{"formula": "BaNi9P5", "space_group": "P6_3/mmc", "property": "optical response and colour of a metal", "method": {"name": "r²SCAN", "program": "dft", "known_error": "In our tests on 21 metals, its reflectance near 633 nm missed the measured one by 4 percentage points in the median, but by 19 to 28 in copper, TiN and AuAl₂, and in an earlier test by 38 in VN."}, "notes": ["The spectrum is that of independent particles, without local fields or spin–orbit coupling. The free electrons' damping isn't calculated, but taken as 0.1 eV. The transitions between bands are smeared by 0.1 eV, and their lifetimes, which would smooth peaks and dips, are left out.", "A reflectance is a flat surface's at normal incidence, and the colour is that of its mirror reflection in daylight. They and ε are means over polarisations. The film is free-standing and has that mean ε, and the sunlight is AM1.5G. The sphere is far smaller than the wavelength, and a value for a range is a mean over photon energy.", "The lowest plasmon is taken as the first energy at which ε₁ rises through zero with an ε₂ under 2, or under 5 if that zero is sharp. The strongest peak of energy loss can lie far higher. Over 8 eV ε₁ often grazes zero, so the plasmon can be many eV wide, and another zero could have counted. Its energy hasn't been tested against measurement."], "structure": {"cell": {"a": 6.469, "c": 10.806}, "sites": [["Ba", "2a", 0, 0, 0], ["Ni", "6h", 0.2033, 0.4066, 0.25], ["Ni", "12k", 0.4643, 0.9286, 0.6077], ["P", "4f", "1/3", "2/3", 0.0609], ["P", "6h", 0.8245, 0.649, 0.25]], "relaxed_in": "r²SCAN", "starting_structure": "a calculated one from the Materials Project"}, "values": {"unscreened_plasma_energy_of_free_electrons_eV": 2.35, "least_unscreened_plasma_energy_over_polarisations_eV": 1.64, "polarisation_of_plasmon_and_onset": "across c", "lowest_plasmon_eV": 16.27, "interband_onset_eV": null, "reflectance_percent": {"450 nm": 46, "550 nm": 51, "633 nm": 53, "650 nm": 53}, "permittivity_at_633_nm": {"ε1": 1.5, "ε2": 20}, "interband_ε2": {"0.5 eV": 52, "0.75 eV": 31, "1 eV": 23, "1.25 eV": 20, "1.5 eV": 23, "2 eV": 20, "3 eV": 10, "5 eV": 7.5}, "colour_CIELAB": {"L*": 77, "a*": 0, "b*": 6, "C*": 6}, "sunlight_absorbed_by_an_opaque_piece_percent": 48, "daylight_through_a_10_nm_film_percent": 27, "width_of_hyperbolic_range_eV": 0.0, "absorption_of_a_small_sphere_in_water_um2_per_um3": {"400 to 700 nm": 18, "700 to 1350 nm": 5.7}, "mean_interband_ε2_from_800_to_2500_nm": 26}, "ground_state": {"method": "r²SCAN", "program": "dft", "energy_above_hull_meV_per_atom": 0, "magnetic_order": "none"}, "notes_on_the_results": {"notes": ["The DFT code found the electrons' ground state again for the spectrum, with its own PAW datasets, at the structure that an earlier build had relaxed. The spectrum's ε₁ includes, at each photon energy, the part from the empty bands above those that are summed, and from the atoms' cores where their datasets allow that.", "The free electrons' plasma energy is 2.35 eV (2.6 across c and 1.6 along c). The plasmon is given for light polarised across c, where the crystal conducts best. That polarisation's ε₁ first rises through zero at 1.00 eV, but with an ε₂ of 21 that is too damped to count as a plasmon. The lowest zero that is sharp, or has little loss, is the plasmon at 16.27 eV.", "For light polarised across c, the ε₂ of the transitions between bands is already over 1 at 0.3 eV, the lowest energy that is looked at, so no onset is given. A clear window, in which it stays under 1 just above the plasmon, is looked for only where the plasmon lies under 5 eV.", "The absorption of a small sphere of it in water has no strong, clear peak between 0.5 and 5 eV, but rises to 59 μm² per μm³ by 5 eV. The sphere's plasmon needs ε₁ near −3.5 and a small ε₂.", "From 4.79 eV to 5.73 eV, ε₁ is negative for one polarisation and positive for another, and that is the widest of several such stretches. But to count as hyperbolic it has to be larger in size than ε₂ in both, and no such range is 0.05 eV wide. Within that stretch it comes nearest at 5.35 eV, where ε is 0.96 + 6.6i across c and −0.85 + 6.0i along c."]}, "run_times": {"this_property": ["r²SCAN single point with independent-particle optics (30 atoms, 196 k-points, 224 empty bands, k·p interpolation between the k-points): 3.0 min on 16 vCPUs (Intel Xeon)."]}}